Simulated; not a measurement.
{"formula": "TlZnMoF6", "space_group": "Imma", "property": "orbital make-up of the electronic states", "method": {"name": "r²SCAN+U (U = 2.7 eV on Mo), with Löwdin's projections of the states", "program": "our DFT code", "known_error": "In our tests on eleven compounds of Cr to Ni, VASP's U, which acts on other orbitals than our DFT code's, gave the d states 1 to 9 points more of the valence edge, in one made the lowest empty state another band's, and moved the d states' centre up by up to 0.4 eV and the anion's p down by up to 0.6 in the five where those were compared, while another choice of orbitals often changes a share by 10 to 60% of itself."}, "notes": ["Our DFT code projects the states on free atoms' orbitals, made orthogonal by Löwdin's method, and our own script averages over energy, so counts and shares are approximate.", "A shell's centre is the mean energy of the middle 80% of its filled states, over all its element's atoms, and its marks are the means around their 10% and 90% points. Its count includes its share of the bonds, so a formally empty shell has one too.", "What a shell has below the lowest energy that is counted, as in the 2s bands of N, O and F, is left out, so its count can be short.", "In our tests against measurement (in arXiv:1505.05245 and arXiv:2007.11150), r²SCAN put the d states of Zn and Cd 1.6 to 3.2 eV too high.", "Energies are from the valence-band top, and states are counted down to −12 eV, or −17 for Tl 6s and Zn 3d. A shell may have gaps between its marks, so its centre is a mean and needn't be a level. Weight in a distant band can pull a mark far out, and the centre too.", "The U lowers the filled states of the shell that it acts on and raises the empty ones, so these figures depend on its size.", "The shares of the highest filled and the lowest empty state are means over any states that are degenerate with them. Those within 0.3 eV can differ, since a flatter band nearby can outweigh that state.", "The rest of the states lies in shells that aren't named, such as most elements' outer s, or in no orbital, as between the atoms. Most metals' empty p shells aren't projected on, so their neighbours' counts and shares take in part of that weight.", "These states are calculated without spin–orbit coupling, which would split Tl 6p.", "The remaining notes are on the crystal's structure and ground state.", "The gap in r²SCAN+U may be too narrow, but a U on Mo or W can also open a gap in a crystal that is really a metal.", "r²SCAN+U can choose the wrong magnetic order, or give one to a crystal that really has none."], "structure": {"cell": {"a": 7.404, "b": 7.649, "c": 10.774}, "sites": [["Tl", "4e", 0, 0.25, 0.5434], ["Zn", "4c", 0.25, 0.25, 0.25], ["Mo", "4a", 0, 0, 0], ["F", "4e", 0, 0.25, 0.3058], ["F", "4e", 0, 0.25, 0.9245], ["F", "16j", 0.2112, 0.0651, 0.1153]], "relaxed_in": "r²SCAN+U (U = 2.7 eV on Mo)", "starting_structure": "a calculated one from the Alexandria database"}, "values": {"filled_shells": {"Tl 6s": {"electrons_per_atom": 1.9, "centre_eV": -3.55, "lower_mark_eV": -5.8, "upper_mark_eV": -2.2}, "Tl 6p": {"electrons_per_atom": 0.4, "centre_eV": -3.96, "lower_mark_eV": -5.9, "upper_mark_eV": -1.6}, "Zn 3d": {"electrons_per_atom": 9.9, "centre_eV": -4.14, "lower_mark_eV": -6.0, "upper_mark_eV": -2.1}, "Mo 4d": {"electrons_per_atom": 3.8, "centre_eV": -2.3, "lower_mark_eV": -6.1, "upper_mark_eV": 0.0}, "F 2p": {"electrons_per_atom": 5.7, "centre_eV": -4.27, "lower_mark_eV": -6.1, "upper_mark_eV": -2.5}}, "shares_within_0.3_eV_of_the_valence_band_top_percent": {"Mo 4d": 68, "F 2p": 28, "Tl 6p": 1, "Zn 3d": 1, "the rest": 2}, "shares_within_0.3_eV_of_the_conduction_band_bottom_percent": {"Tl 6p": 86, "F 2p": 6, "Mo 4d": 2, "the rest": 5}, "shares_of_the_highest_filled_state_percent": {"Mo 4d": 64, "F 2p": 30, "Zn 3d": 2, "Tl 6p": 1, "Tl 6s": 1, "the rest": 3}, "shares_of_the_lowest_empty_state_percent": {"Tl 6p": 86, "F 2p": 6, "Mo 4d": 3, "the rest": 5}}, "ground_state": {"method": "r²SCAN+U", "program": "our DFT code", "energy_above_hull_meV_per_atom": 9, "magnetic_order": "antiferromagnetic"}, "run_times": {"this_property": ["Our DFT code, r²SCAN+U single point with density of states (18 atoms, 5×5×5 k-mesh, 11×11×11 k-mesh for the density of states, spin-polarised): 2.9 min on 16 vCPUs (Intel Xeon)."]}}